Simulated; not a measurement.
{"formula": "Li2PdH5", "space_group": "Cmcm", "property": "electric field gradients and quadrupole couplings", "method": {"name": "r²SCAN", "program": "our DFT code", "known_error": "In our tests on 74 crystals, 83 quadrupole couplings of various elements lay typically 10% from the measured ones, and within 25% four times in five, though small ones can be far off."}, "notes": ["The gradients are for atoms at rest. Vzz is the tensor's principal value of largest size. A coupling is the size of eQVzz/h, for the isotope's tabulated quadrupole moment Q (Stone, IAEA, INDC(NDS)-0833, 2021). A site's number counts its element's sites in the structure's order.", "The gradient at Pd is what is left of large parts that cancel. In our repeats of gradients over 0.3 × 10²¹ V/m² that passed our other checks, our DFT code's and VASP's sizes differed by over a quarter at 3 of 36 sites of Pd and 12 of 55 of Pt.", "Our tests had no ²H."], "caution": "Some of these results are doubtful; see the notes after them.", "structure": {"cell": {"a": 3.705, "b": 9.13, "c": 8.584}, "sites": [["Li", "8f", 0, 0.1518, 0.0815], ["Pd", "4c", 0, 0.819, 0.25], ["H", "4c", 0, 0.3183, 0.25], ["H", "8f", 0, 0.0538, 0.6181], ["H", "8f", 0, 0.3051, 0.6123]], "relaxed_in": "r²SCAN", "starting_structure": "a calculated one from the Alexandria database"}, "values": {"sites": {"Li": {"Vzz_1e21_V_per_m2": 0.07, "asymmetry": 0.56, "Vzz_axis": "at 27° to the line to its nearest atom, an H", "isotope": "7Li", "quadrupole_coupling_size_MHz": 0.068, "highest_NQR_line_MHz": 0.036}, "Pd": {"Vzz_1e21_V_per_m2": 3.45, "asymmetry": 0.1, "isotope": "105Pd", "quadrupole_coupling_size_MHz": 55.1, "highest_NQR_line_MHz": 16.5}, "H1": {"Vzz_1e21_V_per_m2": 0.51, "asymmetry": 0.02, "isotope": "2H", "quadrupole_coupling_size_MHz": 0.036, "highest_NQR_line_MHz": 0.027}, "H2": {"Vzz_1e21_V_per_m2": 1.22, "asymmetry": 0.28, "isotope": "2H", "quadrupole_coupling_size_MHz": 0.084, "highest_NQR_line_MHz": 0.069}, "H3": {"Vzz_1e21_V_per_m2": 0.92, "asymmetry": 0.45, "isotope": "2H", "quadrupole_coupling_size_MHz": 0.064, "highest_NQR_line_MHz": 0.055}}}, "ground_state": {"method": "r²SCAN", "program": "our DFT code", "energy_above_hull_meV_per_atom": 51, "magnetic_order": "none"}, "notes_on_the_results": {"notes": ["At Pd, H1, H2 and H3, a coarser mesh of k-points may change the gradient by up to a quarter, or by 0.04 × 10²¹ V/m² where it is small."]}, "run_times": {"this_property": ["Our DFT code, r²SCAN single point with electric field gradients, 2 runs (16 atoms): 7 s (640 k-points) and 30 s (1,280 k-points) on 16 vCPUs (Intel Xeon)."]}}